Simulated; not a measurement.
{"series": "The residual resistivity of amorphous W–Si–N with about 25 at.% N", "what_changes": "the share of Si, in place of W", "about": "These values are gathered from the members' own records, and the series may have further members that aren't given here. A pair of members is compared in the methods that have both. The methods disagree on it if two put it in opposite orders, each by more than any stated margin, and it's otherwise too close to tell if one is within that margin. Signs are counted likewise. A percentage is null where the mean size is within the margin. Agreement between methods doesn't show that they're right.", "quantities": [{"quantity": "the residual resistivity, in µΩ·cm", "methods_and_checks": ["The Kubo–Greenwood formula on plane-wave DFT in VASP, with our own extrapolation from an added scattering rate η to none, in three glasses of about 140 atoms that a learned potential quenched, with their atoms at rest after relaxations by a learned potential and then PBEsol. The cells' scatter leaves a value unsure by several per cent or more, in all the methods alike, so close members' order is unsure. We haven't tested the size of the glass's cell, or the speed of its quench. This method missed its lab check on glasses. r²SCAN (or PBEsol, for one with moments) was off by a factor of 1.5 on average, where our limit for passing is 1.35, against the measured resistivities of 14 amorphous alloys of transition metals with Si, Al or N. It was too low for 12 of them, and sevenfold too low for the richest in Si. It also put two of Ti with Si in the wrong order, among three pairs that differ only in composition. All were of two elements, only one had N, and none had Cu, Ru, Rh, Ir, B, C, O or two transition metals."], "members": [{"member": "15.0 at.% Si", "note": "Its Si atoms have on average 0.2 N within 2.2 Å. So fast a quench keeps much of the melt's chemical order, and a real film may have more such bonds, and another resistivity.", "r²SCAN": 191.0, "PBEsol": 183.0, "LDA": 181.0}, {"member": "30.0 at.% Si", "note": "Its elements have begun to part, on the scale of the whole cell, so the value may depend on the cell's size. Its Si atoms have on average 0.7 N within 2.2 Å. So fast a quench keeps much of the melt's chemical order, and a real film may have more such bonds, and another resistivity.", "r²SCAN": 267.0, "PBEsol": 251.0, "LDA": 249.0}, {"member": "45.0 at.% Si", "note": "Above about 300 µΩ·cm, localisation and the functionals' too small gaps matter, so the true value may be far higher. In our lab check, glasses with 65% of Si or more came out too low, by up to sevenfold. Its Si atoms have on average 1.1 N within 2.2 Å. So fast a quench keeps much of the melt's chemical order, and a real film may have more such bonds, and another resistivity. A relaxation stopped early, with forces of up to 0.33 eV/Å and pressures of up to 0.1 GPa.", "r²SCAN": 416.0, "PBEsol": 382.0, "LDA": 380.0}], "agreement": {"margin": 10.0, "all methods": {"on_each_member's_sign": {"agree": 3, "disagree": 0}, "on_each_pair's_order": {"agree": 3, "disagree": 0}}, "PBEsol against r²SCAN": {"on_each_member's_sign": {"agree": 3, "disagree": 0}, "on_each_pair's_order": {"agree": 3, "disagree": 0}, "mean_difference": -19.3, "mean_absolute_difference_as_percent_of_the_mean_size": 6.6, "mean_absolute_difference_in_changes_between_members_as_percent_of_their_mean_size": 11.6}, "LDA against r²SCAN": {"on_each_member's_sign": {"agree": 3, "disagree": 0}, "on_each_pair's_order": {"agree": 3, "disagree": 0}, "mean_difference": -21.3, "mean_absolute_difference_as_percent_of_the_mean_size": 7.3, "mean_absolute_difference_in_changes_between_members_as_percent_of_their_mean_size": 11.6}}}]}